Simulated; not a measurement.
{"formula": "MgZnO2", "space_group": "Pmc2_1", "property": "a dopant's or impurity's charge states, levels and formation energy", "of": {"defect": "Sn on Zn's site"}, "series": ["Guests on Zn's site in MgZnO2 (Pmc2_1)", "Sn on Zn's site in different crystals"], "results": {"r²SCAN": {"method": {"name": "r²SCAN supercell at one k-point, searched from several starting structures in PBEsol, corrected for its size, and set against HSE06's band edges, with the energies of the states that are stable or nearly so from a larger supercell of 160 atoms", "program": "VASP 6.6.1 for the supercells and the alignment of the band edges, and our DFT code for the host's permittivities, gap in HSE06 and competing phases, with our own scripts for the search, the relaxations and the size correction", "known_error": "As it's run here, against 16 measured levels of s and p elements on a site (12 in Si or Ge), this method was 0.09 eV off on average, or 7% of the gap (34% at worst), where guessing mid-gap is 31% off. That passed our mark. It gave no value for 2 more. The tests of the method as it's run here weren't blind: the calculation, and our rules for which values count, were refined after results on those cases had been seen, though nothing was fitted to them. Formation energies were checked only for 8 interstitial 3d metals in Si, and were 0.43 eV (16%) from measured ones on average, and mostly too low.", "formation_energies": "They are VASP's, all lowered by 0.13 eV, which is our DFT code's difference from it on single points at a charge of +2, each with its own elements. That is because VASP's PAW files here are lighter. At a charge of 0 the shifted energy still lies about 0.12 eV below our DFT code's."}, "values": {"host_band_gap_in_HSE06_eV": 3.87, "stable_charges": [2, 1, 0], "further_charges_may_be_stable": true, "transition_levels": [{"charges": "+2/+1", "above_valence_band_eV": 2.69, "below_conduction_band_eV": 1.17}, {"charges": "+1/0", "above_valence_band_eV": 3.13, "below_conduction_band_eV": 0.74}], "formation_energy_with_fermi_level_at_valence_band_top_eV": {"+2": -3.97, "+1": -1.27, "0": 1.85}, "formation_energy_with_fermi_level_in_mid_gap_eV": -0.1, "growth_for_these_energies": {"favours_the_defect": "most", "chemical_potentials_from_elements_at_0_K_eV": {"Sn": 0.0, "Zn": -0.4}, "in_equilibrium_with": ["the phases into which the crystal would decompose, in its place", "elemental Sn", "solid ZnO from the Materials Project", "solid MgZnSnO₄ (structure from our own calculations)", "solid MgO from the Materials Project"]}, "unpaired_electrons": {"+2": 0, "+1": 1, "0": 0}, "capture_of_a_carrier": {"charge_before": 1, "captures": "hole", "zero_phonon_line_eV": 2.7, "relaxation_energy_eV": 0.78, "mean_phonon_energy_meV": 69, "huang_rhys_factor": 11.3, "classical_barrier_to_nonradiative_capture_eV": 1.18, "emission_peak_if_radiative_eV": 1.92, "emission_width_at_300_K_eV": 0.59}}, "bader_charges": {"method": "Bader's partition of r²SCAN's density in our DFT code, on VASP's structures and spins, in units of e. They are usually much smaller than formal charges.", "by_the_cell's_charge": {"+2": {"guest": 2.39, "atom_that_it_replaces": 1.27, "nearest_neighbours": [{"element": "O", "count": 4, "mean_charge": -1.42, "in_the_perfect_crystal": -1.5}]}, "+1": {"guest": 1.97, "atom_that_it_replaces": 1.27, "nearest_neighbours": [{"element": "O", "count": 4, "mean_charge": -1.46, "in_the_perfect_crystal": -1.5}]}, "0": {"guest": 1.45, "atom_that_it_replaces": 1.27, "nearest_neighbours": [{"element": "O", "count": 4, "mean_charge": -1.5, "in_the_perfect_crystal": -1.5}]}}}, "second_code": {"method": "Our DFT code repeated the stable states in r²SCAN as single points on VASP's structures and spins, with its own PAW files and its own energies of the elements. It then searched each for a lower electronic state, with the spin free and the atoms held. The structures, the band edges, any change in a larger supercell and any hydrogen-like estimate are taken from the first calculation, so those aren't checked.", "levels_above_valence_band": {"(+2/+1)": {"VASP_eV": 2.69, "dft_eV": 2.77, "difference_as_percent_of_the_gap": 1.8}, "(+1/0)": {"VASP_eV": 3.13, "dft_eV": 3.18, "difference_as_percent_of_the_gap": 1.3}}, "formation_energy_from_the_elements_in_mid_gap": {"VASP_eV": 0.43, "dft_eV": 0.3, "difference_as_percent": -31.0}, "search_by_charge": {"+2": "It found no state more than 0.05 eV lower.", "+1": "It found no state more than 0.05 eV lower.", "0": "It found no state more than 0.05 eV lower."}}, "g0w0": {"method": "Our DFT code ran G₀W₀ from r²SCAN, without spin–orbit coupling, on the host's own cell, with a k-mesh of 4×3×3, and on the defect's closed shells, with the supercell's 64 sites and one k-point. A closed shell's quasiparticle gives the level with the atoms held, and our own code corrects that for the cell's size, taking its charge as a point. VASP's energy of the relaxation that follows is added where an electron leaves, and subtracted where one arrives. A level that takes several electrons at once is the mean of its steps. These levels weren't converged in the cell's size or checked against measurements, and a d or f level can depend strongly on the functional from which G₀W₀ starts.", "host's_gap_eV": 4.8, "levels": {"(+2/+1)": {"r²SCAN's_level_as_percent_of_HSE06's_gap": 70, "G₀W₀'s_level_above_its_valence_band_eV": 3.25, "as_percent_of_its_gap": 68, "steps": [{"from_charge": 2, "to_charge": 1, "G₀W₀'s_level_with_the_atoms_held_eV": 3.83, "r²SCAN's_relaxation_energy_eV": 0.58}]}, "(+1/0)": {"r²SCAN's_level_as_percent_of_HSE06's_gap": 81, "G₀W₀'s_level_above_its_valence_band_eV": 3.78, "as_percent_of_its_gap": 79, "steps": [{"from_charge": 0, "to_charge": 1, "G₀W₀'s_level_with_the_atoms_held_eV": 2.95, "r²SCAN's_relaxation_energy_eV": 0.84}]}}}}, "HSE06": {"method": {"name": "HSE06 supercell at one k-point, with the atoms relaxed from where r²SCAN left them after a search in PBEsol, and also from where the other hybrid did, and corrected for its size, with r²SCAN's changes of energy in a larger supercell of 160 atoms", "program": "Our DFT code, after the semilocal runs in VASP 6.6.1, with our own scripts for the search, the relaxations and the size correction", "known_error": "As it's run here, against 18 measured levels of s and p elements on a site (13 in Si or Ge), this method was 0.08 eV off on average, or 9% of the gap (36% at worst), and mostly too high, where guessing mid-gap is 32% off. That passed our mark. The tests of the method as it's run here weren't blind: the calculation, and our rules for which values count, were refined after results on those cases had been seen, though nothing was fitted to them."}, "values": {"host_band_gap_eV": 3.87, "stable_charges": [2, 1, 0], "further_charges_may_be_stable": true, "transition_levels": [{"charges": "+2/+1", "above_valence_band_eV": 2.86, "below_conduction_band_eV": 1.01}, {"charges": "+1/0", "above_valence_band_eV": 3.07, "below_conduction_band_eV": 0.79}], "capture_of_a_carrier": {"charge_before": 1, "captures": "hole", "zero_phonon_line_eV": 2.86, "relaxation_energy_eV": 0.98, "mean_phonon_energy_meV": 72, "huang_rhys_factor": 13.6, "classical_barrier_to_nonradiative_capture_eV": 0.9, "emission_peak_if_radiative_eV": 1.88, "emission_width_at_300_K_eV": 0.66}}}, "DD-RSH-CAM": {"method": {"name": "DD-RSH-CAM supercell at one k-point, with the atoms relaxed from where r²SCAN left them after a search in PBEsol, and also from where the other hybrid did, and corrected for its size, with r²SCAN's changes of energy in a larger supercell of 160 atoms", "program": "Our DFT code, after the semilocal runs in VASP 6.6.1, with our own scripts for the search, the relaxations and the size correction", "known_error": "As it's run here, against 16 measured levels of s and p elements on a site (13 in Si or Ge), this method was 0.10 eV off on average, or 10% of the gap (42% at worst), and mostly too high, where guessing mid-gap is 31% off. That passed our mark. It gave no value for 2 more. The tests of the method as it's run here weren't blind: the calculation, and our rules for which values count, were refined after results on those cases had been seen, though nothing was fitted to them."}, "values": {"host_band_gap_eV": 5.73, "stable_charges": [2, 1, 0], "further_charges_may_be_stable": true, "transition_levels": [{"charges": "+2/+1", "above_valence_band_eV": 4.31, "below_conduction_band_eV": 1.43}, {"charges": "+1/0", "above_valence_band_eV": 4.43, "below_conduction_band_eV": 1.3}], "capture_of_a_carrier": {"charge_before": 1, "captures": "hole", "zero_phonon_line_eV": 4.31, "relaxation_energy_eV": 0.98, "mean_phonon_energy_meV": 75, "huang_rhys_factor": 13.1, "classical_barrier_to_nonradiative_capture_eV": 2.83, "emission_peak_if_radiative_eV": 3.33, "emission_width_at_300_K_eV": 0.67}}}}, "agreement": "The functionals r²SCAN, HSE06 and DD-RSH-CAM agree that this defect can turn positive (a donor level), and that it is stable at a charge of +2, +1 and 0. A level counts here however deep it is, and needn't dope the crystal. Further charges may be stable in each. Of the levels that can be compared, (+2/+1) differs most: r²SCAN, HSE06 and DD-RSH-CAM put it 70%, 74% and 75% of the way up their gaps, and differ by 5% of the gap. These results aren't independent: the hybrids start from r²SCAN's structures and spins, or from each other's, and try no other charge, and r²SCAN takes HSE06's band edges.", "formation_energy_from_the_elements_in_mid_gap": {"about": "The guest comes from its element at 0 K, and any atom that it replaces returns to its own, so no compound limits their chemical potentials. The Fermi level is in the middle of HSE06's gap, and each method has its own lowest charge there. The elements have r²SCAN's structures and magnetic orders in each method, but for weak moments and moves worth under 0.05 eV, and any change that r²SCAN found in a larger supercell is added in each. Unless it's noted otherwise, the r²SCAN and rev-vdW-DF2 values are VASP's, shifted by our DFT code's difference from it on single points in r²SCAN. The HSE06 value comes from the same code and supercells as its levels, with no dispersion forces. The rev-vdW-DF2 value comes from single points in VASP on r²SCAN's structures and spins, at each charge within 0.5 eV of the lowest in r²SCAN. HSE06's and rev-vdW-DF2's formation energies haven't been checked against measurements.", "r²SCAN": {"program": "VASP, shifted towards our DFT code", "charge": 2, "energy_eV": 0.3}, "HSE06": {"program": "our DFT code", "charge": 2, "energy_eV": 0.41, "by_charge_with_fermi_level_at_valence_band_top_eV": {"+2": -3.45, "+1": -0.59, "0": 2.48}}, "rev-vdW-DF2": {"program": "VASP, shifted towards our DFT code", "charge": 2, "energy_eV": 0.26}, "agreement": {"on_the_sign": "they agree", "spread_eV": 0.15, "spread_as_percent_of_the_mean_size": 46}}, "explaining_quantities": {"about": "These are for the first supercell, and the charges that came out stable, except those whose energy is only an estimate. Each functional relaxes from the last one's structure, and stops once it's predicted to gain under 8 meV more (16 in r²SCAN, after its first step), so distances may be a few hundredths of an Å off its own minimum, or still the last one's. One k-point can split bonds that should be equal, by as much as 6% for a soft centre in a narrow gap, and so a splitting of that size doesn't show a real distortion. A guest's move off its site may be false too. Orbitals are Kohn–Sham ones at the supercell's one k-point, which misses the band edges, and count from that functional's own valence-band top with no correction for the cell's charge, so they aren't transition levels. The nearest atoms needn't all be bonded.", "host_band_edges_on_r²SCAN's_structure_with_the_mean_potentials_aligned": {"r²SCAN": {"valence_band_top_eV": 0.0, "conduction_band_bottom_eV": 2.66}, "HSE06": {"valence_band_top_eV": -0.92, "conduction_band_bottom_eV": 2.95}}, "host_static_permittivity_in_r²SCAN_principal_values": [6.5, 6.9, 7.7], "r²SCAN": {"moments_and_shares": "within VASP's atomic spheres", "nearest_atoms_of_the_replaced_atom_Å": {"O": [1.97, 1.98, 1.98, 1.99]}, "by_charge": {"+2": {"no_atom_moved_in_this_functional": true, "nearest_atoms_Å": {"O": [1.97, 1.97, 1.98, 2.01]}, "guest_off_its_site_Å": 0.07, "largest_move_of_a_host_atom_Å": 0.16, "the_cell's_moment_μB": 0, "highest_filled_orbital": {"eV": -0.16, "percent_on_the_guest": 0}, "lowest_empty_orbital": {"eV": 2.67, "percent_on_the_guest": 23}}, "+1": {"no_atom_moved_in_this_functional": true, "nearest_atoms_Å": {"O": [2.05, 2.07, 2.07, 2.08]}, "guest_off_its_site_Å": 0.04, "largest_move_of_a_host_atom_Å": 0.11, "the_cell's_moment_μB": 1, "moment_on_the_guest_μB": 0.18, "highest_filled_orbital": {"eV": 2.28, "percent_on_the_guest": 28}, "lowest_empty_orbital": {"eV": 2.78, "percent_on_the_guest": 23}}, "0": {"nearest_atoms_Å": {"O": [2.18, 2.2, 2.21, 2.27]}, "guest_off_its_site_Å": 0.06, "largest_move_of_a_host_atom_Å": 0.31, "the_cell's_moment_μB": 0, "highest_filled_orbital": {"eV": 2.11, "percent_on_the_guest": 28}, "lowest_empty_orbital": {"eV": 3.75, "percent_on_the_guest": 8}}}}, "HSE06": {"moments_and_shares": "Hirshfeld's and Voronoi's, in our DFT code", "nearest_atoms_of_the_replaced_atom_Å": {"O": [1.97, 1.98, 1.98, 1.99]}, "by_charge": {"+2": {"nearest_atoms_Å": {"O": [1.95, 1.96, 1.96, 1.98]}, "guest_off_its_site_Å": 0.06, "largest_move_of_a_host_atom_Å": 0.14, "the_cell's_moment_μB": 0, "highest_filled_orbital": {"eV": -0.16, "percent_on_the_guest": 0}, "lowest_empty_orbital": {"eV": 4.01, "percent_on_the_guest": 16}}, "+1": {"nearest_atoms_Å": {"O": [2.05, 2.06, 2.06, 2.07]}, "guest_off_its_site_Å": 0.03, "largest_move_of_a_host_atom_Å": 0.1, "the_cell's_moment_μB": 1, "moment_on_the_guest_μB": 0.27, "highest_filled_orbital": {"eV": 2.92, "percent_on_the_guest": 26}, "lowest_empty_orbital": {"eV": 4.01, "percent_on_the_guest": 18}}, "0": {"nearest_atoms_Å": {"O": [2.1, 2.11, 2.12, 2.74]}, "guest_off_its_site_Å": 0.11, "largest_move_of_a_host_atom_Å": 0.86, "the_cell's_moment_μB": 0, "highest_filled_orbital": {"eV": 1.97, "percent_on_the_guest": 30}, "lowest_empty_orbital": {"eV": 4.83, "percent_on_the_guest": 4}}}}, "DD-RSH-CAM": {"moments_and_shares": "Hirshfeld's and Voronoi's, in our DFT code", "nearest_atoms_of_the_replaced_atom_Å": {"O": [1.98, 1.98, 1.98, 1.99]}, "by_charge": {"+2": {"nearest_atoms_Å": {"O": [1.94, 1.95, 1.95, 1.97]}, "guest_off_its_site_Å": 0.06, "largest_move_of_a_host_atom_Å": 0.13, "the_cell's_moment_μB": 0, "highest_filled_orbital": {"eV": -0.21, "percent_on_the_guest": 0}, "lowest_empty_orbital": {"eV": 5.95, "percent_on_the_guest": 14}}, "+1": {"nearest_atoms_Å": {"O": [2.03, 2.04, 2.04, 2.06]}, "guest_off_its_site_Å": 0.01, "largest_move_of_a_host_atom_Å": 0.09, "the_cell's_moment_μB": 1, "moment_on_the_guest_μB": 0.26, "highest_filled_orbital": {"eV": 3.8, "percent_on_the_guest": 28}, "lowest_empty_orbital": {"eV": 6.02, "percent_on_the_guest": 14}}, "0": {"nearest_atoms_Å": {"O": [2.07, 2.07, 2.07, 2.81]}, "guest_off_its_site_Å": 0.08, "largest_move_of_a_host_atom_Å": 0.89, "the_cell's_moment_μB": 0, "highest_filled_orbital": {"eV": 2.58, "percent_on_the_guest": 35}, "lowest_empty_orbital": {"eV": 6.71, "percent_on_the_guest": 4}}}}}, "structure": {"host": {"relaxed_in": "r²SCAN", "relaxed_by": "our DFT code", "cell": {"a": 3.265, "b": 5.614, "c": 5.153}, "sites": [["Mg", "2a", 0, 0.1706, 0], ["Zn", "2b", 0.5, 0.333, 0.5002], ["O", "2a", 0, 0.1638, 0.6163], ["O", "2b", 0.5, 0.3324, 0.1146]], "starting_structure": "an ordered model of a disordered alloy, made by putting other elements into a structure from the Materials Project or the Crystallography Open Database and relaxing it with the learned potential PET-OMat"}, "defect_in_r²SCAN": {"supercell_vectors_Å": [[-6.529, 5.614, 5.153], [-6.529, 5.614, -5.153], [-6.529, -5.614, 5.153]], "the_16_nearest_atoms_from_the_guest_by_charge_Å": {"+2": [["O", 0.0, 1.91, 0.51], ["O", -1.64, -0.96, 0.55], ["O", 1.64, -0.96, 0.55], ["O", 0.0, -0.01, -2.01], ["O", 0.0, 0.0, 2.94], ["Mg", -1.68, -0.94, 2.6], ["Mg", 1.68, -0.94, 2.6], ["Zn", 0.0, 1.94, 2.61], ["Mg", -1.68, 2.87, -0.08], ["Mg", 1.68, 2.87, -0.07], ["Mg", -1.66, -0.93, -2.73], ["Mg", 1.66, -0.93, -2.73], ["Mg", -1.66, -2.89, -0.09], ["Mg", 1.66, -2.89, -0.09], ["Zn", 0.0, 1.96, -2.71], ["Zn", -3.37, 0.04, -0.09]], "+1": [["O", 0.0, 1.98, 0.56], ["O", 1.71, -0.99, 0.61], ["O", -1.71, -0.99, 0.61], ["O", 0.0, 0.0, -2.08], ["O", 0.0, 0.0, 3.03], ["Mg", -1.68, -0.93, 2.62], ["Mg", 1.67, -0.93, 2.62], ["Zn", 0.0, 1.94, 2.61], ["Mg", 1.66, -0.92, -2.7], ["Mg", -1.67, -0.92, -2.7], ["Zn", 0.0, 1.95, -2.68], ["Mg", 1.66, -2.88, -0.05], ["Mg", -1.66, -2.88, -0.06], ["Mg", 1.67, 2.87, -0.05], ["Mg", -1.67, 2.87, -0.05], ["Zn", 3.33, 0.03, -0.06]], "0": [["O", 0.03, 2.07, 0.68], ["O", 1.81, -1.0, 0.75], ["O", -1.8, -1.02, 0.77], ["O", 0.03, 0.05, -2.27], ["O", 0.02, 0.02, 3.17], ["Mg", -1.64, -0.9, -2.64], ["Mg", 1.69, -0.9, -2.64], ["Mg", -1.65, -2.84, 0.04], ["Zn", -3.28, 0.04, 0.03], ["Zn", 0.02, 1.98, -2.62], ["Mg", 1.69, -2.83, 0.03], ["Zn", 0.03, 1.93, 2.67], ["Mg", -1.63, 2.88, 0.03], ["Mg", -1.65, -0.91, 2.73], ["Zn", 3.32, 0.04, 0.02], ["Mg", 1.69, -0.91, 2.71]]}}}, "notes": {"on all the methods": ["Charges from +2 to 0 were calculated, in a supercell of 64 atoms whose images lie 10.0 Å apart. There, at one mean-value k-point, away from Γ, VASP relaxed 33 defect structures with PBEsol, and then, with r²SCAN, the best at each charge that the defect held. A relaxation stops, often at its first step in the second functional, once it is predicted to gain under 4 meV more in the first or 8 meV in the second (16 after its first step), and that gain is counted. One that runs out of steps may have up to 50 meV left. The size correction (after Kumagai and Oba) uses a static permittivity of 6.5 to 7.7 by axis. Of the structures in PBEsol, 20 began from random distortions, at charges of +2, +1 and 0. Where PBEsol left other forms near the best there, the lowest few were relaxed in r²SCAN too. That stage found no clearly lower state that is counted.", "No run was made at a negative charge, since the search stops where PBEsol shows no level of the defect's own for more electrons, so such a state isn't ruled out.", "Only the nearest neighbours are listed, so longer bonds may be left out.", "Every value leaves out spin–orbit coupling, which in r²SCAN hardly changes the host's gap.", "The host was relaxed with its symmetry kept. On a coarser k-mesh that both codes took, VASP's gap with the supercell's PAW files differs from our DFT code's in HSE06 by −0.040 eV (−1.0%), and in DD-RSH-CAM by −0.059 eV (−1.0%). The conduction-band bottom is set by our DFT code's gap, so depths below it from VASP's cells would change by as much against VASP's own.", "DD-RSH-CAM's share of exact exchange comes from the electronic permittivity in r²SCAN, and wasn't made self-consistent. Fitted to the screening in the random-phase approximation on r²SCAN's bands, its inverse range is 1.39 Å⁻¹.", "The search can still miss a lower structure. In 91 settled defects of a random sample, twelve further random starting structures at each charge that they held lowered the least energy at some Fermi level by over 0.1 eV in 11, in r²SCAN's first supercell. The median of those falls was 0.4 eV (17% of the gap), and the largest 1.9 eV. Counting unstable charges too, 27 of 424 states fell by over 0.1 eV. This record's values include no such further random structures.", "To scale any error here, 0.1 eV is 2.6% of this crystal's gap in HSE06. The tests and other runs of ours that the methods' notes cite mostly used earlier builds of the programs."], "on r²SCAN": ["Aligned by the mean electrostatic potential, HSE06's valence-band top lies 0.92 eV below r²SCAN's, and its conduction-band bottom 0.29 eV above r²SCAN's, whose gap is 2.66 eV with the supercell's settings. Unless it is said below, a deep level stays put while those edges move, so its depth changes by that edge's shift.", "With r²SCAN, VASP also relaxed the states that are stable or nearly so in a larger supercell, of 160 atoms whose images lie 13.1 Å apart, and corrected them likewise. That changed their energies by −0.05 eV at +2, −0.05 eV at +1 and −0.05 eV at 0. The results include those changes, while the structures and the relaxation that follows a capture are the first cell's. Any other charge takes the change of the nearest one that was repeated. Counting from the valence-band top, the first cell alone gave (+2/+1) at 2.69 eV; (+1/0) at 3.13 eV.", "At a charge of +2, it has 4 O at 1.97 to 2.01 Å, where Zn had 4 O at 1.98 Å. At a charge of +1, with one unpaired electron and 76% of the atoms' spin on one Sn and four O, it has 4 O at 2.05 to 2.08 Å, where Zn had 4 O at 1.98 Å. At a charge of 0, it has 4 O at 2.18 to 2.27 Å, where Zn had 4 O at 1.98 Å.", "These energies put the crystal 51 meV per atom above its competing phases of other formulas, so it is taken as level with them, which narrows the chemical potentials' range or fixes them.", "At a charge of +1 the defect can capture a hole from the valence-band top, which frees 2.70 eV. The atoms then move, by 1.1 amu^½ Å in mass-weighted distance, and give 0.78 eV to phonons, so the emission peaks at 1.92 eV. Of that relaxation, 0.32 eV is the correction for the cell's size, mostly for the ions' polarisation beyond it. The motion and its forces are only those within the cell. By the forces that set off that motion, the phonons' mean energy is 69 meV, and so the Huang–Rhys factor is 11. That makes the band 0.55 eV wide at half its height in the cold, and 0.59 eV at 300 K. The two states' parabolas cross 1.2 eV up, which is the classical barrier to capture without light. Any error in HSE06's gap passes into these energies. Stiff modes rule the phonons' mean energy, so the Huang–Rhys factor is a lower bound. In our tests of an earlier version of this method in GaN, emission peaks were 0.15 to 0.9 eV too low, or 4 to 26% of its gap.", "O₂ is taken as no richer than at 1000 K and 1 bar, and all else is at 0 K. With the Fermi level less than 1.99 eV above the valence-band top its energy is below zero, so it would form until it had pushed the Fermi level back. No growth is in equilibrium with so unstable a crystal. ", "The size correction reaches 1.8 eV in the first supercell, so the energy at a charge of +2 is less sure. HSE06 often makes so wide a gap too narrow, by a few tenths of an eV or, in the widest, by over 2 eV, so levels may lie further from one edge or both than is given, and one just inside the true gap may be missed. The edges' error also passes into the formation energies of charged states, and of those with a shallow or localised carrier.", "The chemical potentials rest on energies at 0 K in r²SCAN, by our DFT code, of the elements, the host and any competing phases, each relaxed within its symmetry and searched for lower magnetic states in small cells. Those phases were picked from lists of known and predicted crystals by earlier calculations and learned potentials' estimates, so one may have been missed. Unmeasured cells that seem to be only the host with a little of the guest weren't counted.", "The potentials depend on a compound of which our lists have no measured structure. If it isn't really so stable, the defect would usually cost less."], "on HSE06": ["Our DFT code then relaxed the perfect cell and four of the defect's structures in HSE06, on the same lattice. The perfect cell's atoms moved by up to 0.01 Å, which gained 0.01 eV, and the defect's structures were given the same moves beforehand. The valence-band top and the gap of 3.87 eV are HSE06's by our DFT code for the crystal's own cell, whose atoms were relaxed likewise, but on a k-mesh and with its symmetry kept. That hardly changed the gap.", "At each structure's end our DFT code searched for a lower electronic state, with the net spin free. The atoms were held in that search, so it can miss a state that is lower only once they have moved. For the states that count it found none more than 0.03 eV lower.", "At a charge of 0 the defect was also relaxed from the structure and spin that it has in DD-RSH-CAM, which gave the state that counts, whose gain on relaxing is from there.", "With r²SCAN, VASP also relaxed the states that are stable or nearly so in a larger supercell, of 160 atoms whose images lie 13.1 Å apart, and corrected them likewise. That changed their energies by −0.05 eV at +2, −0.05 eV at +1 and −0.05 eV at 0. HSE06 wasn't run in that cell, and its energies at those charges are given the same changes. Any other charge takes the change of the nearest one that was repeated.", "As the Fermi level rises through the gap, the defect's charge goes from +2 to +1, then 0. (+2/+1) lies 2.86 eV above the valence-band top and 1.01 eV below the conduction-band bottom. (+1/0) lies 3.07 eV above the valence-band top and 0.79 eV below the conduction-band bottom. No negative state was found to be stable in the gap.", "Counting from the valence-band top, the study from r²SCAN's energies, in the same gap, has (+2/+1) at 2.70 eV; (+1/0) at 3.13 eV.", "At a charge of +2, it has 4 O at 1.95 to 1.98 Å, where Zn had 4 O at 1.98 Å. At a charge of +1, with one unpaired electron and 49% of the atoms' spin on one Sn and two O, it has 4 O at 2.05 to 2.07 Å, where Zn had 4 O at 1.98 Å. At a charge of 0, it has 3 O at 2.11 Å, where Zn had 4 O at 1.98 Å (of which 1 O is now 2.74 Å away), and one O atom has moved 0.9 Å away from the defect's site.", "The defect's own relaxation in HSE06 gained 0.02 eV at +2, 0.01 eV at +1 and 0.04 eV at 0.", "At a charge of +1 the defect can capture a hole from the valence-band top, which frees 2.86 eV. The atoms then move, by 1.2 amu^½ Å in mass-weighted distance, and give 0.98 eV to phonons, so the emission peaks at 1.88 eV. Of that relaxation, 0.37 eV is the correction for the cell's size, mostly for the ions' polarisation beyond it. The motion and its forces are only those within the cell. By the forces that set off that motion, the phonons' mean energy is 72 meV, and so the Huang–Rhys factor is 14. That makes the band 0.62 eV wide at half its height in the cold, and 0.66 eV at 300 K. The two states' parabolas cross 0.90 eV up, which is the classical barrier to capture without light. Any error in HSE06's gap passes into these energies. Stiff modes rule the phonons' mean energy, so the Huang–Rhys factor is a lower bound. This hybrid's light, as it's calculated here, wasn't checked against measurement.", "The charge +1 is stable by only 0.10 eV, which is within this method's error, so it may not be stable at all. HSE06 often makes so wide a gap too narrow, by a few tenths of an eV or, in the widest, by over 2 eV, so levels may lie further from one edge or both than is given, and one just inside the true gap may be missed."], "on DD-RSH-CAM": ["Our DFT code then relaxed the perfect cell and four of the defect's structures in DD-RSH-CAM, on the same lattice. The perfect cell's atoms moved by up to 0.01 Å, which gained 0.01 eV, and the defect's structures were given the same moves beforehand. The valence-band top and the gap of 5.73 eV are DD-RSH-CAM's by our DFT code for the crystal's own cell, whose atoms were relaxed likewise, but on a k-mesh and with its symmetry kept. That widened the gap by 0.01 eV. DD-RSH-CAM's share of exact exchange falls from 100% at short range to 30% at long range, which is the inverse of the crystal's electronic permittivity, and is half way between at 0.3 Å.", "At each structure's end our DFT code searched for a lower electronic state, with the net spin free. The atoms were held in that search, so it can miss a state that is lower only once they have moved. For the states that count it found none more than 0.03 eV lower.", "At a charge of 0 the defect was also relaxed from the structure and spin that it has in HSE06, which gave no clearly lower state that it holds tightly.", "With r²SCAN, VASP also relaxed the states that are stable or nearly so in a larger supercell, of 160 atoms whose images lie 13.1 Å apart, and corrected them likewise. That changed their energies by −0.05 eV at +2, −0.05 eV at +1 and −0.05 eV at 0. DD-RSH-CAM wasn't run in that cell, and its energies at those charges are given the same changes. Any other charge takes the change of the nearest one that was repeated.", "As the Fermi level rises through the gap, the defect's charge goes from +2 to +1, then 0. (+2/+1) lies 4.31 eV above the valence-band top and 1.43 eV below the conduction-band bottom. (+1/0) lies 4.43 eV above the valence-band top and 1.30 eV below the conduction-band bottom. No negative state was found to be stable in the gap.", "Counting from the valence-band top, the study from r²SCAN's energies, in HSE06's gap of 3.9 eV, has (+2/+1) at 2.70 eV; (+1/0) at 3.13 eV. That puts (+2/+1) 1.17 eV and (+1/0) 0.74 eV below HSE06's conduction-band bottom.", "At a charge of +2, it has 4 O at 1.95 Å, where Zn had 4 O at 1.98 Å. At a charge of +1, with one unpaired electron and 70% of the atoms' spin on one Sn and four O, it has 4 O at 2.04 Å, where Zn had 4 O at 1.98 Å. At a charge of 0, it has 3 O at 2.07 Å, where Zn had 4 O at 1.98 Å (of which 1 O is now 2.81 Å away), and one O atom has moved 0.9 Å away from the defect's site.", "The defect's own relaxation in DD-RSH-CAM gained 0.08 eV at +2, 0.03 eV at +1 and 0.26 eV at 0.", "At a charge of +1 the defect can capture a hole from the valence-band top, which frees 4.31 eV. The atoms then move, by 1.2 amu^½ Å in mass-weighted distance, and give 0.98 eV to phonons, so the emission peaks at 3.33 eV. Of that relaxation, 0.36 eV is the correction for the cell's size, mostly for the ions' polarisation beyond it. The motion and its forces are only those within the cell. By the forces that set off that motion, the phonons' mean energy is 75 meV, and so the Huang–Rhys factor is 13. That makes the band 0.64 eV wide at half its height in the cold, and 0.67 eV at 300 K. The two states' parabolas cross 2.8 eV up, which is the classical barrier to capture without light. Any error in DD-RSH-CAM's gap passes into these energies. Stiff modes rule the phonons' mean energy, so the Huang–Rhys factor is a lower bound. This hybrid's light, as it's calculated here, wasn't checked against measurement.", "The charge +1 is stable by only 0.06 eV, which is within this method's error, so it may not be stable at all. In our tests on oxides of Zn, Cd or main-group metals, DD-RSH-CAM's gap was usually wider than the measured one, in nine of them by 0.7 eV on average. So this gap may be too wide, and levels may lie nearer one edge or both than is given."]}, "run_times": ["HSE06 single point, with a search for lower states, in our DFT code, 2 runs (64 atoms): 76 to 159 s each on 8 vCPUs (AMD EPYC).", "HSE06 relaxation, with a search for lower states, in our DFT code, 5 runs (64 atoms): 133 to 1,475 s each on 8 vCPUs (AMD EPYC, Intel Xeon).", "HSE06 band edges of the host in our DFT code (8 atoms): 12 s on 16 vCPUs (AMD EPYC).", "HSE06 relaxation of the host's own cell in our DFT code (8 atoms): 16 s on 8 vCPUs (AMD EPYC).", "HSE06 band edges of the host in our DFT code (8 atoms): 24 s on 8 vCPUs (AMD EPYC).", "DD-RSH-CAM single point, with a search for lower states, in our DFT code, 2 runs (64 atoms): 97 to 240 s each on 8 vCPUs (AMD EPYC).", "DD-RSH-CAM relaxation, with a search for lower states, in our DFT code, 6 runs (64 atoms): 191 to 2,099 s each on 8 vCPUs (AMD EPYC, Intel Xeon).", "DD-RSH-CAM band edges of the host in our DFT code (8 atoms): 14 s on 16 vCPUs (AMD EPYC).", "DD-RSH-CAM relaxation of the host's own cell in our DFT code (8 atoms): 81 s on 8 vCPUs (Intel Xeon).", "DD-RSH-CAM band edges of the host in our DFT code (8 atoms): 54 s on 8 vCPUs (Intel Xeon).", "HSE06 single point of a reference in our DFT code, 2 runs (2 atoms): 22 to 28 s each on 8 vCPUs (AMD EPYC).", "r²SCAN single point, with a search for lower states, in our DFT code, 4 runs (64 atoms): 29 to 317 s each on 8 vCPUs (AMD EPYC, Intel Xeon).", "r²SCAN single point of a reference in our DFT code, 2 runs (2 atoms): 3 to 6 s each on 8 vCPUs (AMD EPYC).", "G₀W₀ of the host in our DFT code (8 atoms): 10 s on 16 vCPUs (AMD EPYC).", "G₀W₀ of a doped supercell in our DFT code, 2 runs (64 atoms): 40 to 54 s each on 16 vCPUs (AMD EPYC)."]}